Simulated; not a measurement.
{"series": "Ions by the loss of F from HfFX2, in the gas", "what_changes": "the ligand X", "about": "These values are gathered from the members' own records, and the series may have further members that aren't given here. A pair of members is compared in the methods that have both. The methods disagree on it if two put it in opposite orders, each by more than any stated margin, and it's otherwise too close to tell if one is within that margin. Signs are counted likewise. A percentage is null where the mean size is within the margin. Agreement between methods doesn't show that they're right.", "quantities": [{"quantity": "the threshold at 0 K of dissociative attachment, with the electron on what is lost, in eV", "methods_and_checks": ["A threshold is the least energy that an electron has to bring for the parts at rest, with no barrier or resonance calculated, and a negative one means that the step gives out energy. Single points in PySCF, in a triple-zeta basis with diffuse functions (quadruple zeta for CCSD(T)), on ωB97X-D3(BJ) structures, with a shared spin–orbit shift and, unless the value is vertical, zero-point energy. A member may never have been made. Each ion has the lowest form that any start reached. Other isomers weren't searched for, and may lie lower. Thresholds of attachment aren't checked against measurements."], "members": [{"member": "e⁻ + HfCp2F → HfCp2 + F⁻ (X = Cp)", "note": "The singlet of HfCp2 lies too close to its triplet to be sure of its spin.", "ωB97M-V": 3.55, "PBE0-D3(BJ)": 3.43, "r²SCAN-D4": 3.55, "B2GP-PLYP-D3(BJ)": 3.49}, {"member": "e⁻ + HfH2F → HfH2 + F⁻ (X = H)", "note": "HfH2F keeps 1 imaginary mode, of up to 115i cm⁻¹, which pushing the atoms that way didn't remove. In ωB97M-V, HfH2 is a mixture of spins (⟨S²⟩ is 0.32, against 0.00 for a pure singlet), and no energy is corrected for that.", "ωB97M-V": 3.69, "PBE0-D3(BJ)": 3.77, "r²SCAN-D4": 3.9, "B2GP-PLYP-D3(BJ)": 3.8, "CCSD(T)": 3.71}, {"member": "e⁻ + HfFCl2 → HfCl2 + F⁻ (X = Cl)", "note": "In the reference determinant of CCSD(T), HfCl2 is a mixture of spins (⟨S²⟩ is 0.51, against 0.00 for a pure singlet), which makes CCSD(T) and B2GP-PLYP-D3(BJ) less sure.", "ωB97M-V": 3.31, "PBE0-D3(BJ)": 3.54, "r²SCAN-D4": 3.73, "B2GP-PLYP-D3(BJ)": 3.45, "CCSD(T)": 3.39}, {"member": "e⁻ + HfF(NMe2)2 → Hf(NMe2)2 + F⁻ (X = NMe2, dimethylamido)", "ωB97M-V": 3.31, "PBE0-D3(BJ)": 3.52, "r²SCAN-D4": 3.84, "B2GP-PLYP-D3(BJ)": 3.36}, {"member": "e⁻ + HfF(OH)2 → Hf(OH)2 + F⁻ (X = OH, hydroxo)", "ωB97M-V": 3.23, "PBE0-D3(BJ)": 3.5, "r²SCAN-D4": 3.9, "B2GP-PLYP-D3(BJ)": 3.31, "CCSD(T)": 3.22}], "agreement": {"margin": 0.05, "all methods": {"on_each_member's_sign": {"agree": 5, "disagree": 0}, "on_each_pair's_order": {"agree": 3, "disagree": 6, "too_close_to_tell": 1}}, "PBE0-D3(BJ) against ωB97M-V": {"on_each_member's_sign": {"agree": 5, "disagree": 0}, "on_each_pair's_order": {"agree": 4, "disagree": 3, "too_close_to_tell": 3}, "mean_difference": 0.134, "mean_absolute_difference_as_percent_of_the_mean_size": 5.3, "mean_absolute_difference_in_changes_between_members_as_percent_of_their_mean_size": 80.2}, "r²SCAN-D4 against ωB97M-V": {"on_each_member's_sign": {"agree": 5, "disagree": 0}, "on_each_pair's_order": {"agree": 3, "disagree": 5, "too_close_to_tell": 2}, "mean_difference": 0.366, "mean_absolute_difference_as_percent_of_the_mean_size": 10.7, "mean_absolute_difference_in_changes_between_members_as_percent_of_their_mean_size": 143.1}, "B2GP-PLYP-D3(BJ) against ωB97M-V": {"on_each_member's_sign": {"agree": 5, "disagree": 0}, "on_each_pair's_order": {"agree": 7, "disagree": 0, "too_close_to_tell": 3}, "mean_difference": 0.064, "mean_absolute_difference_as_percent_of_the_mean_size": 2.6, "mean_absolute_difference_in_changes_between_members_as_percent_of_their_mean_size": 39.7}, "CCSD(T) against ωB97M-V": {"on_each_member's_sign": {"agree": 3, "disagree": 0}, "on_each_pair's_order": {"agree": 3, "disagree": 0}, "mean_difference": 0.03, "mean_absolute_difference_as_percent_of_the_mean_size": 1.1, "mean_absolute_difference_in_changes_between_members_as_percent_of_their_mean_size": 19.6}}}, {"quantity": "the threshold at 0 K of dissociative ionisation, in eV", "methods_and_checks": ["A threshold is the least energy that an electron has to bring for the parts at rest, with no barrier or resonance calculated, and a negative one means that the step gives out energy. Single points in PySCF, in a triple-zeta basis with diffuse functions (quadruple zeta for CCSD(T)), on ωB97X-D3(BJ) structures, with a shared spin–orbit shift and, unless the value is vertical, zero-point energy. A member may never have been made. Each ion has the lowest form that any start reached. Other isomers weren't searched for, and may lie lower. The check that follows covers only the members that are marked as within it. On 16 measured thresholds of dissociative ionisation (of halomethanes, three hydrides and three carbonyls), ωB97M-V is off by a mean of 0.25 eV (2.1%), which passes the limit of 3% that was set beforehand, as do its trends."], "members": [{"member": "e⁻ + HfCp2F → HfCp2⁺ + F + 2 e⁻ (X = Cp)", "ωB97M-V": 12.11, "PBE0-D3(BJ)": 11.96, "r²SCAN-D4": 12.23, "B2GP-PLYP-D3(BJ)": 12.14}, {"member": "e⁻ + HfH2F → HfH2⁺ + F + 2 e⁻ (X = H)", "note": "HfH2F keeps 1 imaginary mode, of up to 115i cm⁻¹, which pushing the atoms that way didn't remove.", "ωB97M-V": 14.1, "PBE0-D3(BJ)": 14.02, "r²SCAN-D4": 14.26, "B2GP-PLYP-D3(BJ)": 14.11, "CCSD(T)": 14.13}, {"member": "e⁻ + HfFCl2 → HfCl2⁺ + F + 2 e⁻ (X = Cl)", "ωB97M-V": 14.31, "PBE0-D3(BJ)": 14.16, "r²SCAN-D4": 14.36, "B2GP-PLYP-D3(BJ)": 14.27, "CCSD(T)": 14.35}, {"member": "e⁻ + HfF(NMe2)2 → Hf(NMe2)2⁺ + F + 2 e⁻ (X = NMe2, dimethylamido)", "ωB97M-V": 12.52, "PBE0-D3(BJ)": 12.36, "r²SCAN-D4": 12.57, "B2GP-PLYP-D3(BJ)": 12.44}, {"member": "e⁻ + HfF(OH)2 → Hf(OH)2⁺ + F + 2 e⁻ (X = OH, hydroxo)", "ωB97M-V": 13.23, "PBE0-D3(BJ)": 13.09, "r²SCAN-D4": 13.29, "B2GP-PLYP-D3(BJ)": 13.21, "CCSD(T)": 13.29}], "agreement": {"margin": 0.05, "all methods": {"on_each_member's_sign": {"agree": 5, "disagree": 0}, "on_each_pair's_order": {"agree": 10, "disagree": 0}}, "PBE0-D3(BJ) against ωB97M-V": {"on_each_member's_sign": {"agree": 5, "disagree": 0}, "on_each_pair's_order": {"agree": 10, "disagree": 0}, "mean_difference": -0.136, "mean_absolute_difference_as_percent_of_the_mean_size": 1.0, "mean_absolute_difference_in_changes_between_members_as_percent_of_their_mean_size": 2.8}, "r²SCAN-D4 against ωB97M-V": {"on_each_member's_sign": {"agree": 5, "disagree": 0}, "on_each_pair's_order": {"agree": 10, "disagree": 0}, "mean_difference": 0.088, "mean_absolute_difference_as_percent_of_the_mean_size": 0.7, "mean_absolute_difference_in_changes_between_members_as_percent_of_their_mean_size": 4.8}, "B2GP-PLYP-D3(BJ) against ωB97M-V": {"on_each_member's_sign": {"agree": 5, "disagree": 0}, "on_each_pair's_order": {"agree": 10, "disagree": 0}, "mean_difference": -0.02, "mean_absolute_difference_as_percent_of_the_mean_size": 0.3, "mean_absolute_difference_in_changes_between_members_as_percent_of_their_mean_size": 4.5}, "CCSD(T) against ωB97M-V": {"on_each_member's_sign": {"agree": 3, "disagree": 0}, "on_each_pair's_order": {"agree": 3, "disagree": 0}, "mean_difference": 0.0433, "mean_absolute_difference_as_percent_of_the_mean_size": 0.3, "mean_absolute_difference_in_changes_between_members_as_percent_of_their_mean_size": 2.8}}}, {"quantity": "the threshold at 0 K of dissociative attachment, with the electron on what remains, in eV", "methods_and_checks": ["A threshold is the least energy that an electron has to bring for the parts at rest, with no barrier or resonance calculated, and a negative one means that the step gives out energy. Single points in PySCF, in a triple-zeta basis with diffuse functions (quadruple zeta for CCSD(T)), on ωB97X-D3(BJ) structures, with a shared spin–orbit shift and, unless the value is vertical, zero-point energy. A member may never have been made. Each ion has the lowest form that any start reached. Other isomers weren't searched for, and may lie lower. Thresholds of attachment aren't checked against measurements."], "members": [{"member": "e⁻ + HfCp2F → HfCp2⁻ + F (X = Cp)", "ωB97M-V": 6.79, "PBE0-D3(BJ)": 6.35, "r²SCAN-D4": 6.46, "B2GP-PLYP-D3(BJ)": 6.65}, {"member": "e⁻ + HfH2F → HfH2⁻ + F (X = H)", "note": "HfH2F keeps 1 imaginary mode, of up to 115i cm⁻¹, which pushing the atoms that way didn't remove. In the reference determinant of B2GP-PLYP-D3(BJ), HfH2⁻ is a mixture of spins (⟨S²⟩ is 1.10, against 0.75 for a pure doublet), which makes B2GP-PLYP-D3(BJ) less sure.", "ωB97M-V": 6.49, "PBE0-D3(BJ)": 6.41, "r²SCAN-D4": 6.56, "B2GP-PLYP-D3(BJ)": 6.64, "CCSD(T)": 6.38}, {"member": "e⁻ + HfFCl2 → HfCl2⁻ + F (X = Cl)", "ωB97M-V": 5.39, "PBE0-D3(BJ)": 5.48, "r²SCAN-D4": 5.78, "B2GP-PLYP-D3(BJ)": 5.45, "CCSD(T)": 5.39}, {"member": "e⁻ + HfF(NMe2)2 → Hf(NMe2)2⁻ + F (X = NMe2, dimethylamido)", "ωB97M-V": 6.74, "PBE0-D3(BJ)": 6.66, "r²SCAN-D4": 6.88, "B2GP-PLYP-D3(BJ)": 6.77}, {"member": "e⁻ + HfF(OH)2 → Hf(OH)2⁻ + F (X = OH, hydroxo)", "ωB97M-V": 6.46, "PBE0-D3(BJ)": 6.47, "r²SCAN-D4": 6.7, "B2GP-PLYP-D3(BJ)": 6.52, "CCSD(T)": 6.41}], "agreement": {"margin": 0.05, "all methods": {"on_each_member's_sign": {"agree": 5, "disagree": 0}, "on_each_pair's_order": {"agree": 6, "disagree": 3, "too_close_to_tell": 1}}, "PBE0-D3(BJ) against ωB97M-V": {"on_each_member's_sign": {"agree": 5, "disagree": 0}, "on_each_pair's_order": {"agree": 6, "disagree": 2, "too_close_to_tell": 2}, "mean_difference": -0.1, "mean_absolute_difference_as_percent_of_the_mean_size": 2.2, "mean_absolute_difference_in_changes_between_members_as_percent_of_their_mean_size": 37.3}, "r²SCAN-D4 against ωB97M-V": {"on_each_member's_sign": {"agree": 5, "disagree": 0}, "on_each_pair's_order": {"agree": 6, "disagree": 2, "too_close_to_tell": 2}, "mean_difference": 0.102, "mean_absolute_difference_as_percent_of_the_mean_size": 3.7, "mean_absolute_difference_in_changes_between_members_as_percent_of_their_mean_size": 52.3}, "B2GP-PLYP-D3(BJ) against ωB97M-V": {"on_each_member's_sign": {"agree": 5, "disagree": 0}, "on_each_pair's_order": {"agree": 7, "disagree": 0, "too_close_to_tell": 3}, "mean_difference": 0.032, "mean_absolute_difference_as_percent_of_the_mean_size": 1.4, "mean_absolute_difference_in_changes_between_members_as_percent_of_their_mean_size": 19.8}, "CCSD(T) against ωB97M-V": {"on_each_member's_sign": {"agree": 3, "disagree": 0}, "on_each_pair's_order": {"agree": 2, "disagree": 0, "too_close_to_tell": 1}, "mean_difference": -0.0533, "mean_absolute_difference_as_percent_of_the_mean_size": 0.9, "mean_absolute_difference_in_changes_between_members_as_percent_of_their_mean_size": 10.0}}}]}